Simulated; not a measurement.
{"formula": "TiSiTe6", "space_group": "C2/m", "property": "electric field gradients and quadrupole couplings", "method": {"name": "r²SCAN+rVV10", "program": "dft", "known_error": "In our tests on 74 crystals, 83 quadrupole couplings of various elements lay typically 10% from the measured ones, and within 25% four times in five, though small ones can be far off."}, "notes": ["The gradients are for atoms at rest. Vzz is the tensor's principal value of largest size. A coupling is the size of eQVzz/h, for the isotope's tabulated quadrupole moment Q (Stone, IAEA, INDC(NDS)-0833, 2021). A site's number counts its element's sites in the structure's order.", "Spin–orbit coupling is left out, which can move the gradients at and beside Te. In our tests it moved some heavy elements' by next to nothing, and Bi's in Bi₂Se₃ by over half."], "caution": "The crystal's structure or ground state is in some doubt; see the notes after the results.", "values": {"sites": {"Ti": {"Vzz_1e21_V_per_m2": -5.05, "asymmetry": 0.02, "Vzz_axis": "along c (towards a neighbouring Si)", "isotope": "49Ti", "quadrupole_coupling_size_MHz": 30.2, "highest_NQR_line_MHz": 6.46}, "Si": {"Vzz_1e21_V_per_m2": -5.0, "asymmetry": 0.07}, "Te1": {"Vzz_1e21_V_per_m2": -69.3, "asymmetry": 0.21}, "Te2": {"Vzz_1e21_V_per_m2": 26.7, "asymmetry": 0.18}, "Te3": {"Vzz_1e21_V_per_m2": 70.8, "asymmetry": 0.12}, "Te4": {"Vzz_1e21_V_per_m2": -31.6, "asymmetry": 0.27}, "Te5": {"Vzz_1e21_V_per_m2": -18.1, "asymmetry": 0.57}, "Te6": {"Vzz_1e21_V_per_m2": -23.4, "asymmetry": 0.5}}}, "structure": {"cell": {"a": 14.241, "b": 3.902, "c": 17.436, "beta": 104.53}, "sites": [["Ti", "4i", 0.2327, 0, 0.2626], ["Si", "4i", 0.222, 0, 0.4077], ["Te", "4i", 0.0863, 0, 0.1183], ["Te", "4i", 0.1317, 0, 0.6505], ["Te", "4i", 0.1859, 0, 0.8187], ["Te", "4i", 0.3461, 0, 0.98], ["Te", "4i", 0.3696, 0, 0.5359], ["Te", "4i", 0.4182, 0, 0.7425]], "relaxed_in": "r²SCAN+rVV10", "starting_structure": "a guess, made by putting other elements into another crystal's structure, and relaxing or resizing it with learned potentials"}, "ground_state": {"method": "r²SCAN+rVV10", "program": "dft", "energy_above_hull_meV_per_atom": 28, "magnetic_order": "none"}, "notes_on_the_results": {"notes": ["The remaining notes are on the crystal's structure and ground state.", "In r²SCAN+rVV10, a gap as narrow as this crystal's is often half the real one, or less."]}, "run_times": {"this_property": ["r²SCAN+rVV10 single point with electric field gradients (16 atoms, 90 k-points): 18 s on 16 vCPUs (AMD EPYC)."]}}